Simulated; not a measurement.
{"formula": "Np2AuSb4", "space_group": "P-4m2", "property": "Mössbauer parameters", "of": {"nucleus": "121Sb"}, "method": {"name": "r²SCAN+rVV10", "program": "dft", "known_error": "In our tests its isomer shifts missed 16 measured ones by 0.5 mm/s on average, and its quadrupole couplings missed 83 measured ones of various elements, three of them Sb's, by 10% in the median."}, "notes": ["The parameters are for atoms at rest. Velocities are for the γ ray of 37.13 keV. The coupling is eQVzz, for the ground level's tabulated quadrupole moment Q of −543 mb (Stone, IAEA, INDC(NDS)-0833, 2021). A site's number counts its element's sites in the structure's order.", "The hyperfine field rests on the calculated magnetic order, leaves out its orbital and dipolar parts, and isn't given as a value. At Sb in Pd₂MnSb it was 15% too large (Phys. Rev. C 13, OSTI 7362589).", "The isomer shift is against InSb, from the density at the nucleus by a straight line that is fitted to the measured shifts of 16 sites. In our tests that line put InSb itself at +0.47 mm/s, and not at zero. How well it ranks similar crystals hasn't been tested.", "Spin–orbit coupling is left out, which can move the gradients at and beside Np, Au and Sb. In our tests it moved some heavy elements' by next to nothing, and Bi's in Bi₂Se₃ by over half.", "The gradients are those of the magnetic state, whose order, uneven filling of the orbitals or slight distortion can give a site a gradient or an asymmetry that the structure's symmetry forbids.", "The remaining notes are on the crystal's structure and ground state.", "A partly filled 5f shell has several states in r²SCAN, and a calculation can end in one that is up to 0.1 eV per atom above the lowest, with another gap and another ranking of the magnetic orders. In our tests, r²SCAN's volumes for metals with moments on uranium, plutonium or americium ran from 6% too small to 15% too large.", "The ground state's moments on neptunium are the spins alone, without the orbital moments that spin–orbit coupling brings. The real moments on neptunium, and their order, may be quite different, and in many such metals they vanish.", "DFT can miss strong correlation in the 5f bands of neptunium, so the real states at the Fermi level may be quite different.", "r²SCAN+rVV10 can give a metal moments that are too large, or that the real one lacks, and can choose the wrong order."], "caution": "The crystal's structure or ground state is in some doubt; see the notes after the results.", "values": {"sites": {"Sb1": {"isomer_shift_mm_per_s": -0.82, "quadrupole_coupling_mm_per_s": 15.67, "Vzz_1e21_V_per_m2": -35.7, "asymmetry": 0, "Vzz_axis": "along c", "contact_hyperfine_field_T": null}, "Sb2": {"isomer_shift_mm_per_s": -1.32, "quadrupole_coupling_mm_per_s": 17.32, "Vzz_1e21_V_per_m2": -39.5, "asymmetry": 0, "Vzz_axis": "along c", "contact_hyperfine_field_T": null}, "Sb3": {"isomer_shift_mm_per_s": 0.58, "quadrupole_coupling_mm_per_s": 10.5, "Vzz_1e21_V_per_m2": -24.0, "asymmetry": 0.74, "Vzz_axis": "at right angles to c", "contact_hyperfine_field_T": null}}, "mean_isomer_shift_mm_per_s": -0.25}, "structure": {"cell": {"a": 4.393, "c": 9.728}, "sites": [["Np", "2g", 0, 0.5, 0.2438], ["Au", "1a", 0, 0, 0], ["Sb", "1c", 0.5, 0.5, 0.5], ["Sb", "1d", 0, 0, 0.5], ["Sb", "2g", 0, 0.5, 0.8359]], "relaxed_in": "r²SCAN+rVV10", "starting_structure": "a calculated one from the Alexandria database"}, "ground_state": {"method": "r²SCAN+rVV10", "program": "dft", "energy_above_hull_meV_per_atom": 0, "magnetic_order": "antiferromagnetic", "kind_of_order_is_decided_in_this_method": false}, "notes_on_the_results": {"notes": ["At Sb1 the calculation gives a contact hyperfine field of zero.", "At Sb2 the calculation gives a contact hyperfine field of zero.", "At Sb3 the calculation gives a contact hyperfine field of size 15.0 T.", "By Löwdin's projections, Sb1's valence shell holds 1.62 s and 3.30 p electrons, of which the p orbital along the axis of Vzz holds 1.31 electrons, and the two across it 1.00 each on average; Sb2's valence shell holds 1.64 s and 3.24 p electrons, of which the p orbital along the axis of Vzz holds 1.31 electrons, and the two across it 0.96 each on average; Sb3's valence shell holds 1.56 s and 3.59 p electrons, of which the p orbital along the axis of Vzz holds 1.29 electrons, and the two across it 1.15 each on average. These counts move charge from anions to cations, so they compare only between sites with like neighbours, and to about 0.03 electron. In our tests such counts followed large changes of a gradient, but not always those of about 10%. In a few test crystals an s electron was worth about −19 mm/s of shift, and a p electron +1.", "The remaining notes are on the crystal's structure and ground state.", "The magnetic order is undecided, since the lowest states are too close to rank with confidence."]}, "run_times": {"this_property": ["r²SCAN+rVV10 single point with electric field gradients, 2 runs (7 atoms, spin-polarised): 97 s (968 k-points) and 2.9 min (2,028 k-points) on 16 vCPUs (Intel Xeon).", "r²SCAN+rVV10 single point (7 atoms, 486 k-points, spin-polarised): 94 s on 16 vCPUs (Intel Xeon).", "Together these used 97 vCPU-minutes."]}}